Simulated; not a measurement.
{"formula": "Hf3N4", "space_group": "C2/m", "property": "point defect", "of": {"defect": "Si on N's site", "site": ["N", "4i", 0.1547, 0, 0.3401]}, "method": {"name": "HSE06 supercell at one k-point, with the atoms held where r²SCAN left them after a search in PBEsol, and corrected for its size", "program": "VASP 6.6.1, with our DFT code for the band gap and the permittivities, and pydefect 0.10.1 for the correction"}, "notes": ["VASP then ran HSE06 on four of the defect's structures and on the perfect cell, with the atoms held. Those are the states that were stable in r²SCAN or might become so, and the hybrid hasn't tested any other charge. The valence-band top is the perfect cell's highest level, moved by r²SCAN's step from its k-point to the true top, and the gap of 1.9 eV is HSE06's by our DFT code. These values leave out spin–orbit coupling, which hardly changes the ground state's gap.", "The remaining notes are on the crystal's structure and ground state.", "The gap in r²SCAN is typically 20 to 30% too narrow, by our tests."], "caution": "Some of these results are doubtful; see the notes after them.", "values": {"host_band_gap_eV": 1.89, "stable_charges": [3, 2, 1, 0], "further_charges_may_be_stable": true, "transition_levels": [{"charges": "+3/+2", "above_valence_band_eV": null, "below_conduction_band_eV": null}, {"charges": "+2/+1", "above_valence_band_eV": null, "below_conduction_band_eV": null}, {"charges": "+1/0", "above_valence_band_eV": null, "below_conduction_band_eV": null}]}, "structure": {"cell": {"a": 10.579, "b": 3.201, "c": 5.631, "beta": 105.48}, "sites": [["Hf", "2a", 0, 0, 0], ["Hf", "4i", 0.2272, 0, 0.7262], ["N", "4i", 0.1547, 0, 0.3401], ["N", "4i", 0.3799, 0, 0.1098]], "relaxed_in": "r²SCAN", "starting_structure": "a calculated one from the Open Quantum Materials Database"}, "ground_state": {"method": "r²SCAN", "program": "our DFT code", "energy_above_hull_meV_per_atom": 0, "magnetic_order": "none"}, "notes_on_the_results": {"notes": ["Charges from +3 to −1 were calculated, in a supercell of 63 atoms whose images lie 9.6 Å apart. There, at one mean-value k-point, away from Γ, VASP relaxed 14 defect structures with PBEsol, and then, with r²SCAN, the best at each charge that the defect held. A relaxation stops, often at its first step in the second functional, once it is predicted to gain under 4 meV more in the first or 8 meV in the second, and that gain is counted. One that runs out of steps may have up to 50 meV left. The size correction (after Kumagai and Oba) uses a static permittivity of 31 to 64 by axis. Of two sites it is on the one that is lowest at a charge of −1, by 0.21 eV in PBEsol. Its other charges were started only there, and on another site its levels may differ.", "A carrier is widely spread in the hybrid. In so small a cell its exchange with itself and the size correction then make its level too deep, so that isn't settled.", "As the Fermi level rises through the gap, the defect's charge goes from +3 to +2, then +1, then 0. (+3/+2) isn't settled, and came out 1.70 eV above the valence-band top and 0.19 eV below the conduction-band bottom. (+2/+1) isn't settled, and came out 1.70 eV above the valence-band top and 0.18 eV below the conduction-band bottom. (+1/0) is shallow: no deeper state of its electron was found, and a hydrogen-like model with a calculated band mass of 0.55 free-electron masses binds it by under 0.01 eV. No negative state was found to be stable in the gap.", "Counting from the valence-band top, the study from r²SCAN's energies, in the same gap, has (+3/+2) at 1.79 eV; (+2/+1) at 1.79 eV; (+1/0) shallow, under 0.01 eV from the conduction-band bottom by a hydrogen-like model.", "At a charge of +1, it has 2 N at 1.83 Å, where N had 4 Hf at 2.10 to 2.16 Å (of which 4 Hf are now 2.79 to 4.24 Å away), and lies 2.0 Å off the site. At a charge of +2, with one unpaired electron and 67% of the atoms' spin on six Hf, it has 2 N at 1.84 Å, where N had 4 Hf at 2.10 to 2.16 Å (of which 4 Hf are now 2.80 to 4.23 Å away), and lies 2.0 Å off the site. At a charge of +3, it has 2 N at 1.82 to 1.85 Å, where N had 4 Hf at 2.10 to 2.16 Å (of which 4 Hf are now 2.80 to 4.21 Å away), and lies 1.9 Å off the site.", "In HSE06 some of the charge is in a band at a charge of 0, so that state is left out.", "At a charge of +2 and +1 a carrier has a wide orbital, which in so small a cell gains up to 0.16 eV too much by exchange with itself, so it may be bound that much less.", "These further numbers aren't settled. A state at a charge of 0 isn't counted, since some of the charge is in a band. If it is counted, then by HSE06's own states, at +3, +2, +1 and 0, (+1/0) lies 0.21 eV inside the conduction band. The energy of so spread an electron depends on the cell. At its one k-point, the perfect crystal's lowest empty level lies 0.43 eV above the conduction-band bottom, and the electron gains up to 0.16 eV by exchange with itself.", "No charge more positive than +3 was calculated, though it may reach one, so a level may be missing. At a charge of +1 and +2 it has moved so far that it is really an interstitial beside a vacancy. Only the nearest neighbours are listed, so longer bonds may be left out."], "on_the_method": {"known_error": "Only two deep acceptors' levels were checked, which were 0.06 and 0.13 eV deeper than measured."}}, "run_times": {"this_property": ["Our DFT code, r²SCAN single point (7 atoms, 108 k-points): 7 s on 4 vCPUs (Intel Xeon).", "Our DFT code, HSE06 single point with band energies (7 atoms, 196 k-points, bands at 4 k-points): 2.3 min on 16 vCPUs (Intel Xeon).", "Our DFT code, r²SCAN single point with band energies (7 atoms, 225 k-points, bands at 4 k-points): 10 s on 4 vCPUs (Intel Xeon).", "Our DFT code, r²SCAN DFPT Γ-point phonons, permittivity and Born charges with their ground state (7 atoms, 240 k-points, further k-points of its own for the field's response): 59 s on 16 vCPUs (AMD EPYC).", "pydefect, finite-size charge corrections, 18 runs: 2 to 5 s each on 4 vCPUs, summing to 50 s.", "Its runs, timed or not, include those on the perfect crystal, and the semilocal search for the defect's structures."]}}